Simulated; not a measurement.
{"subject": "A step of wet etching: the Ge–Ge bond of Ge(GeH₃)(OH)₂–GeH₃, attacked in water by HF₂⁻, with 6 further water molecules", "context": "The cluster is a free molecule that stands for one site of germanium, with no lattice to hold it. The etchant is met in buffered and dilute HF. Clusters and etchants are crossed systematically, so this needn't be a workable etch, and one step's rate isn't a film's etch rate.", "cluster_smiles": "[OH][Ge:1]([OH])([GeH3])[GeH3:2]", "etchant_smiles": "[F-:3].F", "numbered_atoms": "1 is the centre, 2 leaves it, and 3 or an atom like it attacks. Protons on N, O, S and halogens are free to move, so the names are of the starting forms.", "total_charge": -1, "method": {"search": "A learned potential (OrbMol-v2), with a correction for the solvent that we fitted to DFT, searched at random for the complexes, intermediates and saddles, with protons passing directly or by way of the other molecules. It kept only paths on which the named etchant breaks the named bond, though a water may bind the centre too, and which leave the cluster's other bonds whole. So an attack by another of the molecules, on another bond or on a capping group may be faster. Most of that search ran on a quicker network that we taught to copy the potential, which then refined the lowest. All structures are closed shells, so no path by way of radicals, or of the solid's own electrons and holes, was searched.", "structures_and_vibrations": "B3LYP-D4 in PySCF, in a C-PCM continuum of water with SMD's radii (but at least 2 Å for metals), then converged the lowest candidates, followed each saddle downhill to both its ends by relaxations in short steps, and gave the vibrations, by differences of its forces. Its basis is def2-SVP on H to F, and def2-TZVP on heavier atoms without the main groups' f functions, with diffuse functions on N, chalcogens and halogens. Every structure, vibration and energy here is from DFT or beyond. ", "energies": "Final energies are single points by PySCF, in the def2-TZVPD basis with density fitting, in SMD's continuum of water at 25 °C, with SMD18's radii for Br and I and at least 2 Å for each metal. Elements past Kr have def2's scalar-relativistic core potentials, and there is no other relativity, no spin–orbit coupling and no counterpoise correction. The second continuum is C-PCM, with 1.2 times the van der Waals radii (1.32 Å for H, and at least 2.4 Å for metals) and no surface tensions. The values in a vacuum are on the same structures. There most ions with two or more negative charges don't bind their last electrons, which only the basis holds in. CCSD(T) is a composite estimate of its basis limit in a vacuum, with ωB97M-V's solvation energy added: Hartree–Fock in quadruple zeta, MP2's correlation extrapolated from triple and quadruple zeta (both by PySCF), and Psi4's DLPNO-CCSD(T) less its local MP2 in triple zeta, with its normal cut-offs, but for a tight one on pairs and looser ones on triples. The bases are jun-cc-pV(n+d)Z for H, B to F and Al to Cl, cc-pwCVnZ for the d block, and aug-cc-pwCVnZ less its highest diffuse shell for the heavier p block, with core potentials from Cu on. The d block's outer cores and the heavier p block's d shells are correlated, and other cores are frozen. On 14 small reactions of ours, the local approximation was 0.014 eV (0.6% of their mean size) from canonical CCSD(T) on average, and at most 0.04 eV (3%), and bound every complex a little too weakly.", "charges_and_bond_orders": "Charges, Wiberg's bond orders (both in intrinsic atomic orbitals) and frontier levels are ωB97M-V's in SMD. Atoms are numbered by their lines in that point's own structure, and angles are in degrees.", "free_energies": "A free energy adds to each method's energy the zero-point and thermal terms of a rigid rotor and harmonic oscillator, with Grimme's free-rotor entropy for soft modes, at 1 mol/L. Each state is the lowest arrangement that was found for it, with no symmetry number or entropy of conformers, so values are for one bond. Changes of conformer and of hydrogen bonds, the moves of protons away from an intermediate's centre or within the reactants' and products' complexes, and a metal's uptake of water are all taken to be fast.", "barriers_and_rates": "The barrier is the largest rise in free energy along the path, from the separate reactants, their complex, or any intermediate that is reached before that rise's top. B3LYP-D4, with estimated thermal terms, judges which minima off the path are so reached. But where such a minimum seemed deep enough to raise the barrier, and its way in lay within about 30 kJ/mol of that top, ωB97M-V at 25 °C settles it for all methods. Every method's barrier is along the path that is lowest by ωB97M-V, which needn't be its own lowest. Rates are Eyring's, with no tunnelling or recrossing. The continuum is that of pure water at 25 °C at every temperature, which is a rough stand-in for a hot or concentrated bath, and its own entropy is counted in the energy. Bringing molecules together costs a gas's entropy here, so a barrier from the separate reactants probably grows too fast with temperature, by roughly 15 kJ/mol in 100 K, and these rates give no reliable activation energy."}, "known_errors": "These calculations missed their check against measurements, in every method. On 31 measured rates of molecules in water, ωB97M-V's barriers are 13 kJ/mol (17%) off on average, which is over a hundredfold in rate. It orders 49 of 53 clearly different pairs of molecules' rates rightly, but its differences are about as far off as the measured ones are large. Against 19 etch rates of Si, Ge and their compounds, each taken as one site's barrier, it's 27 kJ/mol (30%) off, and orders only 16 of 21 clear pairs rightly, so it doesn't predict selectivities. Its 22 activation energies are 30 kJ/mol (51%) too low on average. No molecule tested an oxidation, fluoride's attack on Si, or any bond of Si or Ge but Si–O, and nothing tested HfO₂, ZrO₂, a low-k film or any III–V compound but AlN. For bonds of Ge, ωB97M-V rightly makes SiGe slower than Si in TMAH, but with a barrier 40 kJ/mol (46%) too high. That of Ge in H₂O₂ is 57 (83%) too high, which wrongly makes it slower than Si there, though it really etches far faster. In our own tests, three new searches in place of the one, with an earlier and less thorough way of following them up, moved 102 barriers by 4 kJ/mol (6%) on average, 13 of them by over 10, and by at most 26. Converging and vibrating the structures again in a triple-zeta basis on every atom moved 21 smaller cases' barriers by 1.2 kJ/mol (1.4%) on average, and by at most 4. The forces leave out the grid's response. Adding it, on a finer grid, moved 34 structures' free energies by 0.3 kJ/mol on average (0.4% of a typical barrier), and by at most 3.", "separate_reactants": {"about": "The zero of every level is the cluster alone at 1 mol/L, and the etchant together with its waters at 1 mol/L, each in the continuum.", "cluster": {"centre": "Ge2", "centre's_charge": 0.92, "centre's_neighbours": [{"atoms": "Ge2–Ge5", "group": "GeH₃, which leaves", "length_ang": 2.448, "bond_order": 0.93, "charge": 0.25}, {"atoms": "Ge2–O1", "group": "OH", "length_ang": 1.833, "bond_order": 0.74, "charge": -0.89, "hydrogen_bonds_accepted": 0, "angle_from_the_leaving_atom": 109}, {"atoms": "Ge2–O3", "group": "OH", "length_ang": 1.833, "bond_order": 0.74, "charge": -0.89, "hydrogen_bonds_accepted": 0, "angle_from_the_leaving_atom": 109}, {"atoms": "Ge2–Ge4", "group": "GeH₃", "length_ang": 2.439, "bond_order": 0.95, "charge": 0.28, "angle_from_the_leaving_atom": 123}], "highest_filled_eV": -9.224, "lowest_empty_eV": 0.907}, "etchant_with_its_waters": {"molecules": "HF₂⁻ + 6 H₂O", "highest_filled_eV": -11.17}}, "mechanism": "associative: the centre takes a new group, and the bond breaks afterwards", "lowest_path_found": [{"point": "the reactants' complex", "molecules": "Ge₃H₈O₂ + HF₂⁻ + 6 H₂O", "free_energy_at_25_C_kJ_per_mol": {"ωB97M-V": 19.4, "PBE0-D3(BJ)": 11.1, "r²SCAN-D4": 15.1, "LC-ωPBE-D3(BJ)": 16.7, "ωB97M-V in C-PCM": 10.8}, "energy_without_thermal_terms_by_ωB97M-V_kJ_per_mol": -40.5, "centre": "Ge2", "centre's_charge": 0.91, "centre's_neighbours": [{"atoms": "Ge2–Ge5", "group": "GeH₃, which leaves", "length_ang": 2.438, "bond_order": 0.95, "charge": 0.28}, {"atoms": "Ge2–O1", "group": "OH", "length_ang": 1.828, "bond_order": 0.74, "charge": -0.85, "hydrogen_bonds_accepted": 1, "angle_from_the_leaving_atom": 106}, {"atoms": "Ge2–O3", "group": "OH", "length_ang": 1.828, "bond_order": 0.74, "charge": -0.86, "hydrogen_bonds_accepted": 1, "angle_from_the_leaving_atom": 106}, {"atoms": "Ge2–Ge4", "group": "GeH₃", "length_ang": 2.448, "bond_order": 0.93, "charge": 0.25, "angle_from_the_leaving_atom": 121}], "imaginary_modes_counted_as_real_per_cm": ["69i"]}, {"point": "saddle 1", "what": "Between the two ends of its descents, Ge2–F6 forms, H24 moves from F6 to O8 and H26 moves from O8 to O9.", "unstable_mode_per_cm": "669i", "that_mode_mostly_changes": ["O9–H26", "O8–H26"], "free_energy_at_25_C_kJ_per_mol": {"ωB97M-V": 63.8, "PBE0-D3(BJ)": 60.1, "r²SCAN-D4": 51.4, "LC-ωPBE-D3(BJ)": 60.3, "ωB97M-V in C-PCM": 62.6}, "energy_without_thermal_terms_by_ωB97M-V_kJ_per_mol": 6.7, "centre": "Ge2", "centre's_charge": 0.91, "centre's_neighbours": [{"atoms": "Ge2–Ge5", "group": "GeH₃, which leaves", "length_ang": 2.435, "bond_order": 0.94, "charge": 0.28}, {"atoms": "Ge2–O1", "group": "OH", "length_ang": 1.854, "bond_order": 0.68, "charge": -0.81, "hydrogen_bonds_accepted": 2, "angle_from_the_leaving_atom": 110}, {"atoms": "Ge2–O3", "group": "OH", "length_ang": 1.874, "bond_order": 0.67, "charge": -0.87, "hydrogen_bonds_accepted": 1, "angle_from_the_leaving_atom": 101}, {"atoms": "Ge2–Ge4", "group": "GeH₃", "length_ang": 2.435, "bond_order": 0.94, "charge": 0.29, "angle_from_the_leaving_atom": 127}, {"atoms": "Ge2–F6", "group": "F", "length_ang": 2.62, "bond_order": 0.1, "charge": -0.68, "hydrogen_bonds_accepted": 2, "angle_from_the_leaving_atom": 76}], "other_changing_bonds": [{"atoms": "F6–H24", "length_ang": 1.436, "bond_order": 0.2}, {"atoms": "O8–H24", "length_ang": 1.036, "bond_order": 0.64}, {"atoms": "O8–H26", "length_ang": 1.197, "bond_order": 0.44}, {"atoms": "O9–H26", "length_ang": 1.226, "bond_order": 0.41}]}, {"point": "intermediate 1", "what": "an adduct", "molecules": "Ge₃H₈O₂F⁻ + HF + 6 H₂O", "free_energy_at_25_C_kJ_per_mol": {"ωB97M-V": 36.2, "PBE0-D3(BJ)": 41.7, "r²SCAN-D4": 39.6, "LC-ωPBE-D3(BJ)": 36.3, "ωB97M-V in C-PCM": 38.1}, "energy_without_thermal_terms_by_ωB97M-V_kJ_per_mol": -12.6, "centre": "Ge2", "centre's_charge": 0.91, "centre's_neighbours": [{"atoms": "Ge2–Ge5", "group": "GeH₃, which leaves", "length_ang": 2.438, "bond_order": 0.94, "charge": 0.28}, {"atoms": "Ge2–O1", "group": "OH", "length_ang": 1.856, "bond_order": 0.68, "charge": -0.8, "hydrogen_bonds_accepted": 2, "angle_from_the_leaving_atom": 114}, {"atoms": "Ge2–O3", "group": "OH", "length_ang": 1.957, "bond_order": 0.54, "charge": -0.81, "hydrogen_bonds_accepted": 1, "angle_from_the_leaving_atom": 95}, {"atoms": "Ge2–Ge4", "group": "GeH₃", "length_ang": 2.442, "bond_order": 0.94, "charge": 0.27, "angle_from_the_leaving_atom": 130}, {"atoms": "Ge2–F6", "group": "F", "length_ang": 2.18, "bond_order": 0.24, "charge": -0.61, "hydrogen_bonds_accepted": 3, "angle_from_the_leaving_atom": 84}]}, {"point": "saddle 2", "what": "Between the two ends of its descents, Ge2–Ge5 breaks.", "unstable_mode_per_cm": "37i", "that_mode_mostly_changes": ["Ge2–Ge5"], "free_energy_at_25_C_kJ_per_mol": {"ωB97M-V": 123.1, "PBE0-D3(BJ)": 117.2, "r²SCAN-D4": 114.9, "LC-ωPBE-D3(BJ)": 137.5, "ωB97M-V in C-PCM": 121.1}, "energy_without_thermal_terms_by_ωB97M-V_kJ_per_mol": 62.4, "centre": "Ge2", "centre's_charge": 1.36, "centre's_neighbours": [{"atoms": "Ge2–Ge5", "group": "GeH₃, which leaves", "length_ang": 3.605, "bond_order": 0.1, "charge": -0.34}, {"atoms": "Ge2–O1", "group": "OH", "length_ang": 1.8, "bond_order": 0.74, "charge": -0.84, "hydrogen_bonds_accepted": 1, "angle_from_the_leaving_atom": 91}, {"atoms": "Ge2–O3", "group": "OH", "length_ang": 1.81, "bond_order": 0.73, "charge": -0.84, "hydrogen_bonds_accepted": 1, "angle_from_the_leaving_atom": 70}, {"atoms": "Ge2–Ge4", "group": "GeH₃", "length_ang": 2.437, "bond_order": 0.91, "charge": 0.3, "angle_from_the_leaving_atom": 77}, {"atoms": "Ge2–F6", "group": "F", "length_ang": 1.799, "bond_order": 0.59, "charge": -0.6, "hydrogen_bonds_accepted": 0, "angle_from_the_leaving_atom": 166}]}, {"point": "intermediate 2", "what": "an intermediate with the bond broken and a new group on the centre", "molecules": "Ge₂H₅O₂F + GeH₃⁻ + F⁻ + H₃O⁺ + 5 H₂O", "free_energy_at_25_C_kJ_per_mol": {"ωB97M-V": 115.1, "PBE0-D3(BJ)": 107.4, "r²SCAN-D4": 105.5, "LC-ωPBE-D3(BJ)": 127.5, "ωB97M-V in C-PCM": 110.3}, "energy_without_thermal_terms_by_ωB97M-V_kJ_per_mol": 62.3, "centre": "Ge2", "centre's_charge": 1.39, "centre's_neighbours": [{"atoms": "Ge2–Ge5", "group": "GeH₃, which leaves", "length_ang": 4.057, "bond_order": 0, "charge": -0.36}, {"atoms": "Ge2–O1", "group": "OH", "length_ang": 1.801, "bond_order": 0.75, "charge": -0.85, "hydrogen_bonds_accepted": 1, "angle_from_the_leaving_atom": 54}, {"atoms": "Ge2–O3", "group": "OH", "length_ang": 1.792, "bond_order": 0.76, "charge": -0.86, "hydrogen_bonds_accepted": 1, "angle_from_the_leaving_atom": 100}, {"atoms": "Ge2–Ge4", "group": "GeH₃", "length_ang": 2.439, "bond_order": 0.91, "charge": 0.29, "angle_from_the_leaving_atom": 77}, {"atoms": "Ge2–F6", "group": "F", "length_ang": 1.788, "bond_order": 0.61, "charge": -0.59, "hydrogen_bonds_accepted": 0, "angle_from_the_leaving_atom": 152}]}, {"point": "saddle 3", "what": "Between the two ends of its descents, H23 moves from O8 to Ge5.", "unstable_mode_per_cm": "912i", "that_mode_mostly_changes": ["O8–H23", "Ge5–H23"], "free_energy_at_25_C_kJ_per_mol": {"ωB97M-V": 110.4, "PBE0-D3(BJ)": 106.2, "r²SCAN-D4": 95.5, "LC-ωPBE-D3(BJ)": 119.1, "ωB97M-V in C-PCM": 108.3}, "energy_without_thermal_terms_by_ωB97M-V_kJ_per_mol": 65.0, "note": "By ωB97M-V, with the thermal terms, it lies under a neighbouring minimum, and so is no barrier from that side.", "centre": "Ge2", "centre's_charge": 1.37, "centre's_neighbours": [{"atoms": "Ge2–Ge5", "group": "GeH₃, which leaves", "length_ang": 4.912, "bond_order": 0, "charge": -0.18}, {"atoms": "Ge2–O1", "group": "OH", "length_ang": 1.777, "bond_order": 0.83, "charge": -0.89, "hydrogen_bonds_accepted": 0, "angle_from_the_leaving_atom": 58}, {"atoms": "Ge2–O3", "group": "OH", "length_ang": 1.786, "bond_order": 0.79, "charge": -0.85, "hydrogen_bonds_accepted": 1, "angle_from_the_leaving_atom": 98}, {"atoms": "Ge2–Ge4", "group": "GeH₃", "length_ang": 2.433, "bond_order": 0.93, "charge": 0.31, "angle_from_the_leaving_atom": 146}, {"atoms": "Ge2–F6", "group": "F", "length_ang": 1.819, "bond_order": 0.55, "charge": -0.58, "hydrogen_bonds_accepted": 1, "angle_from_the_leaving_atom": 50}], "other_changing_bonds": [{"atoms": "Ge5–H23", "length_ang": 1.919, "bond_order": 0.48}, {"atoms": "O8–H23", "length_ang": 1.186, "bond_order": 0.44}]}, {"point": "the products' complex", "molecules": "Ge₂H₅O₂F + GeH₄ + F⁻ + 6 H₂O", "free_energy_at_25_C_kJ_per_mol": {"ωB97M-V": 7.0, "PBE0-D3(BJ)": 21.7, "r²SCAN-D4": 9.8, "LC-ωPBE-D3(BJ)": 10.6, "ωB97M-V in C-PCM": 8.1}, "energy_without_thermal_terms_by_ωB97M-V_kJ_per_mol": -43.8, "centre": "Ge2", "centre's_charge": 1.36, "centre's_neighbours": [{"atoms": "Ge2–Ge5", "group": "GeH₄, which leaves", "length_ang": 4.136, "bond_order": 0, "charge": 0.39}, {"atoms": "Ge2–O1", "group": "OH", "length_ang": 1.783, "bond_order": 0.81, "charge": -0.86, "hydrogen_bonds_accepted": 1}, {"atoms": "Ge2–O3", "group": "OH", "length_ang": 1.789, "bond_order": 0.79, "charge": -0.85, "hydrogen_bonds_accepted": 1}, {"atoms": "Ge2–Ge4", "group": "GeH₃", "length_ang": 2.436, "bond_order": 0.93, "charge": 0.31}, {"atoms": "Ge2–F6", "group": "F", "length_ang": 1.817, "bond_order": 0.56, "charge": -0.58, "hydrogen_bonds_accepted": 1}]}], "barrier": {"at_25_C_kJ_per_mol": {"ωB97M-V": 123.1, "PBE0-D3(BJ)": 117.2, "r²SCAN-D4": 114.9, "LC-ωPBE-D3(BJ)": 137.5, "ωB97M-V in C-PCM": 121.1}, "range_over_the_methods_kJ_per_mol": 22.6, "that_range_as_percent_of_ωB97M-V's_barrier": 18, "by_ωB97M-V_it_runs": "from the separate reactants to saddle 2", "its_parts_by_ωB97M-V_kJ_per_mol": {"energy_in_a_vacuum": 15.5, "the_continuum": 46.9, "zero_point_energy": 3.5, "thermal_enthalpy": -1.3, "minus_T_times_entropy": 58.5}, "the_same_rise_by_the_structures'_B3LYP-D4_kJ_per_mol": 127.5}, "rates": [{"celsius": 25, "barrier_by_ωB97M-V_kJ_per_mol": 123.1, "log10_of_the_rate_per_second_with_1_mol_per_L_of_etchant": {"ωB97M-V": -8.8, "PBE0-D3(BJ)": -7.7, "r²SCAN-D4": -7.3, "LC-ωPBE-D3(BJ)": -11.3, "ωB97M-V in C-PCM": -8.4}, "log10_of_the_dilute_rate_constant_from_the_separate_reactants_by_ωB97M-V_L_per_mol_s": -8.8}, {"celsius": 80, "barrier_by_ωB97M-V_kJ_per_mol": 134.5, "log10_of_the_rate_per_second_with_1_mol_per_L_of_etchant": {"ωB97M-V": -7.0, "PBE0-D3(BJ)": -6.2, "r²SCAN-D4": -5.8, "LC-ωPBE-D3(BJ)": -9.2, "ωB97M-V in C-PCM": -6.7}}], "other_minima": [{"point": "intermediate 3", "what": "an adduct", "molecules": "Ge₃H₉O₂F + F⁻ + 6 H₂O", "free_energy_at_25_C_kJ_per_mol": {"ωB97M-V": 31.9, "PBE0-D3(BJ)": 36.2, "r²SCAN-D4": 33.3, "LC-ωPBE-D3(BJ)": 34.3, "ωB97M-V in C-PCM": 26.9}, "energy_without_thermal_terms_by_ωB97M-V_kJ_per_mol": -31.6, "centre": "Ge2", "centre's_charge": 0.95, "centre's_neighbours": [{"atoms": "Ge2–Ge5", "group": "GeH₃, which leaves", "length_ang": 2.442, "bond_order": 0.93, "charge": 0.26}, {"atoms": "Ge2–O1", "group": "OH", "length_ang": 1.821, "bond_order": 0.73, "charge": -0.85, "hydrogen_bonds_accepted": 1, "angle_from_the_leaving_atom": 113}, {"atoms": "Ge2–O3", "group": "OH₂", "length_ang": 2.38, "bond_order": 0.22, "charge": -0.77, "hydrogen_bonds_accepted": 0, "angle_from_the_leaving_atom": 82}, {"atoms": "Ge2–Ge4", "group": "GeH₃", "length_ang": 2.444, "bond_order": 0.93, "charge": 0.27, "angle_from_the_leaving_atom": 129}, {"atoms": "Ge2–F6", "group": "F", "length_ang": 1.881, "bond_order": 0.48, "charge": -0.66, "hydrogen_bonds_accepted": 0, "angle_from_the_leaving_atom": 97}]}], "net_reaction": {"about": "That bond's reaction with the neutral reagent, between separate molecules in the continuum with no explicit water, each at 1 mol/L but for water, which is pure. Against eight measured equilibria, ωB97M-V's net reactions are 28 kJ/mol (109%) too favourable for the four in which HF replaces a borate's OH, and 6 (47%) off on average for the rest. Against the NBS tables (Wagman et al., J. Phys. Chem. Ref. Data 11, Suppl. 2, 1982), ωB97M-V in SMD hydrates a lone HF 14 kJ/mol (43%) too weakly, and a water 4 kJ/mol (16%) too strongly, which by itself makes the side with HF too high.", "smiles": "F + [OH][Ge]([OH])([GeH3])[GeH3] >> [GeH4] + [OH][Ge]([OH])([F])[GeH3]", "free_energy_at_25_C_kJ_per_mol": {"ωB97M-V": -57.6, "PBE0-D3(BJ)": -43.6, "r²SCAN-D4": -58.6, "LC-ωPBE-D3(BJ)": -52.6, "CCSD(T)": -48.6, "ωB97M-V in C-PCM": -55.9}, "energy_without_thermal_terms_by_ωB97M-V_kJ_per_mol": -48.8}, "other_saddles_or_held_points": {"about": "These are the structures' own B3LYP-D4 energies, with no thermal terms, above the reactants' complex. None is on the paths above.", "list": [{"between": ["the reactants' complex", "intermediate 3"], "is_a_saddle": true, "energy_kJ_per_mol": 47.6, "changing_bonds_ang": ["Ge–F 2.73", "O–H 1.13", "F–H 1.51", "O–H 1.30"]}, {"between": ["the reactants' complex", "an adduct"], "is_a_saddle": true, "energy_kJ_per_mol": 98.1, "changing_bonds_ang": ["Ge–O 2.11", "F–H 1.16", "O–H 1.18", "O–H 1.11", "O–H 1.33"]}, {"between": ["intermediate 3", "intermediate 2"], "is_a_saddle": true, "energy_kJ_per_mol": 141.9, "changing_bonds_ang": ["Ge–Ge 3.59", "O–H 1.34", "F–H 1.05"]}, {"between": ["the reactants' complex", "intermediate 2"], "is_a_saddle": true, "energy_kJ_per_mol": 146.1, "changing_bonds_ang": ["Ge–Ge 3.54", "Ge–F 1.83"]}]}, "starts_in_the_search": 8145, "series": ["Ge–GeH₃, with OH or GeH₃ on the centre, in which what changes is the number of GeH₃ groups on the centre", "Ge(GeH₃)–GeH₃, with H or OH on the centre, in which what changes is the number of OH groups on the centre", "Ge(GeH₃)–GeH₃, with OH or F on the centre, in which what changes is the number of F groups on the centre", "M(OH)₂ with two M′H₃ groups, one of which leaves, in which what changes is the elements M and M′", "Ge(GeH₃)(OH)₂–GeH₃ with each etchant"], "structures_ang": {"the separate cluster": ["O -1.349 -1.132 1.211", "Ge -0.415 0.057 0.174", "O -1.645 1.314 -0.341", "Ge 1.050 1.229 1.732", "Ge 0.430 -1.097 -1.813", "H -1.805 -1.797 0.670", "H -2.152 1.022 -1.116", "H 0.211 1.858 2.860", "H 2.054 0.228 2.332", "H 1.812 2.332 0.977", "H 1.154 -0.086 -2.721", "H 1.410 -2.206 -1.389", "H -0.755 -1.722 -2.577"], "the reactants' complex": ["O 0.356 -1.482 0.291", "Ge -0.184 -1.504 -1.456", "O -0.260 0.248 -1.973", "Ge 1.552 -2.606 -2.782", "Ge -2.485 -2.311 -1.450", "F 2.856 -0.532 0.501", "F 3.126 0.428 2.567", "O -1.003 -0.296 2.331", "O -3.217 0.902 1.347", "O -1.809 2.124 -0.709", "O 0.820 1.751 2.892", "O 0.516 3.088 0.450", "O 2.068 1.464 -1.181", "H 1.294 -1.183 0.377", "H 0.612 0.690 -1.797", "H 1.753 -4.052 -2.289", "H 2.877 -1.831 -2.643", "H 1.133 -2.632 -4.264", "H -2.498 -3.797 -1.048", "H -3.327 -1.500 -0.451", "H -3.072 -2.161 -2.865", "H 3.010 -0.034 1.592", "H -0.400 0.435 2.593", "H -0.539 -0.736 1.574", "H -3.784 0.203 0.988", "H -2.432 0.423 1.729", "H -1.336 1.388 -1.170", "H -2.350 1.687 -0.011", "H 1.700 1.306 2.860", "H 0.794 2.227 3.736", "H -0.356 2.787 0.094", "H 0.591 2.667 1.335", "H 1.590 2.085 -0.579", "H 2.408 0.757 -0.588"], "saddle 1": ["O -0.092 -0.433 1.483", "Ge -1.250 -1.421 0.424", "O -1.935 -2.552 1.752", "Ge 0.016 -2.854 -1.083", "Ge -3.217 -0.091 -0.113", "F -0.450 0.127 -1.533", "F 3.180 1.199 0.144", "O -0.321 2.521 -0.977", "O 0.963 1.974 0.996", "O 2.650 -1.076 1.434", "O 1.583 3.100 -2.812", "O -1.440 -0.963 3.933", "O 2.124 0.519 -2.174", "H -0.437 -0.439 2.404", "H -1.387 -3.345 1.862", "H 1.446 -2.326 -1.266", "H 0.074 -4.278 -0.486", "H -0.701 -2.917 -2.442", "H -3.629 -0.321 -1.578", "H -4.391 -0.500 0.803", "H -2.908 1.400 0.107", "H 1.898 1.715 0.664", "H 0.305 2.881 -1.661", "H -0.469 1.536 -1.261", "H 0.539 1.098 1.226", "H 0.329 2.329 0.009", "H 2.936 -0.261 0.953", "H 1.677 -0.962 1.493", "H 1.270 3.180 -3.725", "H 1.855 2.147 -2.708", "H -1.772 -1.630 3.283", "H -2.192 -0.373 4.092", "H 2.557 0.733 -1.306", "H 1.192 0.285 -1.938"], "intermediate 1": ["O -1.118 -1.179 -0.036", "Ge -1.351 0.662 -0.024", "O -3.292 0.515 -0.231", "Ge -1.374 1.629 2.218", "Ge -0.964 1.709 -2.192", "F 0.825 0.682 0.109", "F -4.146 -0.602 -2.176", "O 0.118 -2.296 -2.211", "O 2.328 -0.713 -1.614", "O 2.243 -0.494 2.086", "O -0.012 -2.143 2.357", "O 1.703 3.148 0.705", "O 3.844 -1.949 0.289", "H -1.996 -1.595 -0.058", "H -3.734 0.187 0.568", "H -1.568 3.154 2.101", "H -2.568 1.039 2.997", "H -0.069 1.340 2.976", "H -2.296 2.153 -2.830", "H -0.054 2.937 -2.019", "H -0.271 0.695 -3.121", "H -3.783 -0.129 -1.334", "H -0.358 -1.886 -1.446", "H -0.324 -1.937 -2.995", "H 1.816 -0.127 -1.008", "H 1.638 -1.335 -1.941", "H 1.726 -0.004 1.407", "H 2.867 -1.036 1.553", "H 0.825 -1.626 2.383", "H -0.431 -1.836 1.523", "H 1.467 3.257 1.638", "H 1.381 2.245 0.478", "H 3.613 -2.890 0.310", "H 3.315 -1.572 -0.463"], "saddle 2": ["O 0.870 1.376 -1.887", "Ge 0.631 2.448 -0.461", "O -0.871 1.972 0.428", "Ge 2.617 3.229 0.718", "Ge 1.356 -0.268 1.796", "F -0.122 3.811 -1.361", "F -0.054 -2.138 -2.692", "O -2.103 -0.716 3.108", "O -1.125 0.006 -2.854", "O -2.741 0.420 -0.925", "O -0.425 -3.015 -0.219", "O -2.759 -1.802 0.620", "O 2.164 -0.979 -1.721", "H 1.446 0.575 -1.730", "H -0.575 1.314 1.094", "H 2.232 3.363 2.195", "H 3.021 4.582 0.108", "H 3.697 2.165 0.498", "H 2.739 -0.259 2.593", "H 1.716 -1.599 0.960", "H 0.579 -1.096 2.936", "H -0.694 -0.978 -2.794", "H -2.378 -1.267 3.857", "H -1.127 -0.789 3.094", "H -1.837 0.105 -2.110", "H -0.381 0.621 -2.551", "H -2.147 1.031 -0.427", "H -2.786 -0.399 -0.359", "H 0.298 -2.585 0.273", "H -0.295 -2.717 -1.155", "H -1.928 -2.260 0.341", "H -2.562 -1.455 1.520", "H 2.139 -1.222 -0.777", "H 1.405 -1.476 -2.116"], "intermediate 2": ["O 0.918 1.976 -0.464", "Ge 0.588 2.288 1.278", "O -0.831 1.317 1.784", "Ge 2.506 2.322 2.784", "Ge 2.991 -0.631 -0.190", "F -0.209 3.883 1.152", "F -1.666 -2.342 -0.202", "O 1.244 -1.978 -3.175", "O -1.274 1.203 -1.930", "O -3.052 1.398 0.129", "O -0.224 -1.294 1.732", "O -1.136 -1.307 -2.310", "O -3.963 -1.209 0.408", "H 1.606 1.250 -0.530", "H -0.614 0.339 1.790", "H 2.826 0.857 3.103", "H 2.092 3.102 4.040", "H 3.657 3.008 2.038", "H 2.427 -1.589 0.971", "H 4.513 -0.769 0.279", "H 3.103 -1.837 -1.253", "H -1.162 -0.280 -2.167", "H 1.273 -2.905 -3.459", "H 1.923 -1.908 -2.469", "H -1.994 1.301 -1.251", "H -0.460 1.492 -1.448", "H -2.307 1.411 0.775", "H -3.439 0.496 0.221", "H 0.709 -1.365 1.455", "H -0.743 -1.712 0.996", "H -0.210 -1.570 -2.616", "H -1.349 -1.779 -1.377", "H -4.614 -1.476 -0.258", "H -3.131 -1.692 0.166"], "saddle 3": ["O 1.896 -2.205 0.380", "Ge 1.242 -0.923 1.422", "O 1.322 0.660 0.598", "Ge 2.043 -0.887 3.719", "Ge -1.556 -3.242 -1.882", "F -0.542 -1.274 1.431", "F 0.544 0.720 -1.887", "O -1.842 -0.151 -1.853", "O -0.428 3.185 -1.877", "O 1.723 -1.620 -2.256", "O -1.630 3.095 0.627", "O -2.513 0.519 0.590", "O 0.646 2.772 2.179", "H 1.834 -1.995 -0.594", "H 1.011 0.668 -0.353", "H 3.467 -0.318 3.690", "H 2.018 -2.334 4.225", "H 1.084 0.012 4.507", "H -0.234 -3.781 -2.574", "H -2.594 -4.178 -2.619", "H -1.437 -4.030 -0.519", "H -0.888 0.188 -1.898", "H -1.765 -1.334 -1.859", "H -2.167 0.108 -0.927", "H 0.302 3.821 -1.909", "H 0.002 2.294 -1.920", "H 1.032 -2.230 -2.565", "H 1.280 -0.736 -2.206", "H -0.852 3.074 1.232", "H -1.228 3.180 -0.271", "H -1.838 -0.022 1.043", "H -2.194 1.458 0.658", "H 1.305 3.474 2.070", "H 0.957 2.034 1.597"], "the products' complex": ["O 0.909 -1.556 -0.660", "Ge 0.621 -0.863 0.957", "O 0.945 0.896 0.923", "Ge 1.613 -2.093 2.811", "Ge -0.987 -4.532 -0.072", "F -1.189 -0.878 1.114", "F 1.386 1.889 -1.420", "O 3.235 -0.048 -1.661", "O -0.180 3.931 -1.783", "O -0.277 0.080 -2.452", "O -2.246 3.105 -0.138", "O -2.560 0.493 -0.934", "O -0.871 2.486 2.196", "H 0.438 -1.034 -1.371", "H 1.094 1.277 0.004", "H 2.542 -1.119 3.547", "H 2.386 -3.266 2.199", "H 0.462 -2.569 3.704", "H 0.200 -4.842 -1.000", "H -1.786 -5.826 0.179", "H -0.466 -3.989 1.267", "H 2.657 -0.763 -1.333", "H -1.903 -3.489 -0.733", "H 2.638 0.735 -1.621", "H 0.267 4.726 -1.457", "H 0.471 3.189 -1.645", "H -1.134 0.254 -1.992", "H 0.313 0.816 -2.157", "H -1.794 2.954 0.725", "H -1.532 3.449 -0.727", "H -2.204 -0.007 -0.176", "H -2.485 1.442 -0.658", "H -0.391 3.231 2.588", "H -0.173 1.921 1.778"], "intermediate 3": ["O 1.271 -0.316 0.893", "Ge -0.129 0.120 1.973", "O -1.510 0.320 0.044", "Ge -1.596 -1.725 2.620", "Ge -0.540 2.525 2.077", "F 0.974 -0.003 3.492", "F -0.641 -0.779 -3.262", "O 2.881 1.814 0.487", "O -2.189 -1.891 -1.441", "O 1.143 -1.484 -1.584", "O -0.646 1.606 -2.183", "O -0.151 -3.634 -0.486", "O 1.995 2.461 -2.019", "H 1.056 -0.673 -0.002", "H 0.438 -2.925 -0.841", "H -0.776 -3.032 2.590", "H -2.072 -1.476 4.065", "H -2.816 -1.862 1.695", "H 0.413 3.184 3.094", "H -1.995 2.781 2.515", "H -0.316 3.154 0.689", "H -0.624 0.740 -2.672", "H 2.595 2.475 1.136", "H 2.332 2.287 -1.103", "H -1.663 -1.514 -2.196", "H -1.789 -0.521 -0.398", "H 0.497 -1.199 -2.302", "H 2.021 -1.503 -1.991", "H -1.148 0.874 -0.698", "H 0.291 1.906 -2.129", "H -0.076 -3.562 0.478", "H -1.606 -2.589 -1.072", "H 2.066 3.420 -2.136", "H 2.306 1.022 0.665"]}, "run_times": ["search by a learned potential (OrbMol-v2) plus a model of solvation (34 atoms): 1,044 s on 32 vCPUs (Intel Xeon).", "convergence of saddles, with the descents to their ends, by B3LYP-D4 in C-PCM water, in PySCF, 8 runs (34 atoms): 176 to 1,793 s each on 16 vCPUs (AMD EPYC, Intel Xeon).", "relaxation of the lowest candidates by B3LYP-D4 in C-PCM water, in PySCF, 7 runs (34 atoms): 263 to 1,600 s each on 16 vCPUs (AMD EPYC, Intel Xeon).", "vibrations by B3LYP-D4 in C-PCM water, in PySCF, 9 runs (34 atoms): 1,427 to 2,790 s each on 32 vCPUs (AMD EPYC).", "def2-TZVPD single points in PySCF, in four functionals in SMD water, and in ωB97M-V also in C-PCM and a vacuum, 12 runs (34 atoms): 1,053 to 1,732 s each on 8 vCPUs (AMD EPYC, Intel Xeon).", "search by a learned potential (OrbMol-v2) plus a model of solvation, 2 runs (13 to 21 atoms): 85 to 1,103 s each on 16 vCPUs (AMD EPYC, Intel Xeon).", "relaxation of the lowest candidates by B3LYP-D4 in C-PCM water, in PySCF, 5 runs (2 to 21 atoms): 12 to 281 s each on 4 vCPUs (AMD EPYC).", "vibrations by B3LYP-D4 in C-PCM water, in PySCF, 2 runs (13 to 21 atoms): 180 to 340 s each on 16 vCPUs (AMD EPYC, Intel Xeon).", "search by a learned potential (OrbMol-v2) plus a model of solvation, 3 runs (2 to 10 atoms): 11 to 206 s each on 4 vCPUs (AMD EPYC).", "vibrations by B3LYP-D4 in C-PCM water, in PySCF, 3 runs (2 to 10 atoms): 7 to 180 s each on 4 vCPUs (AMD EPYC).", "def2-TZVPD single points in PySCF, in four functionals in SMD water, and in ωB97M-V also in C-PCM and a vacuum, 5 runs (2 to 21 atoms): 11 to 374 s each on 4 vCPUs (AMD EPYC)."]}